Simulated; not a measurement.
{"formula": "Ti5NbN6", "space_group": "C2/m", "property": "Bader charges", "method": {"name": "r²SCAN, with Bader's analysis of the density", "program": "our DFT code", "known_error": "In our tests on over 100 crystals, our DFT code's and VASP's mean charges of an element differed by 0.01 e in the median, and by about 0.3 e at most, in perchlorates, where our DFT code's match a calculation with all the electrons."}, "notes": ["A Bader charge is not an oxidation state: in a salt it's usually smaller, and in an alloy it also counts how the atoms share the space.", "Our own script averages the atoms' charges, and gives any maximum of the density on a bond between two like atoms of a non-metal or metalloid to those atoms.", "Electrons between the atoms, as in an electride, count as an atom's unless the density has a maximum there."], "structure": {"cell": {"a": 5.223, "b": 9.05, "c": 5.221, "beta": 109.43}, "sites": [["Ti", "2a", 0, 0, 0], ["Ti", "4g", 0, 0.3329, 0], ["Ti", "4h", 0, 0.1652, 0.5], ["Nb", "2d", 0, 0.5, 0.5], ["N", "4i", 0.2444, 0, 0.7561], ["N", "8j", 0.2451, 0.1706, 0.2465]], "relaxed_in": "r²SCAN", "starting_structure": "a calculated one from the Alexandria database"}, "values": {"mean_charges_e": {"Ti": 1.83, "Nb": 1.87, "N": -1.83}, "mean_basin_volumes_Å3": {"Ti": 7.7, "Nb": 10.8, "N": 11.2}}, "ground_state": {"method": "r²SCAN", "program": "our DFT code", "energy_above_hull_meV_per_atom": 33, "magnetic_order": "none"}, "run_times": {"this_property": ["Our DFT code, r²SCAN single point with Bader charges (12 atoms, 900 k-points): 16 s on 16 vCPUs (AMD EPYC)."]}}